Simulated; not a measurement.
{"title": "an adsorbed RuF₅ taking F from the terrace, and leaving as RuF₆, on Ru(0001) with 9 F on the cell's terrace", "sort": "a metal adatom's uptake of a ligand, and its desorption", "process": "chemical etching, by neutral molecules or atoms in a vacuum, with no ions, light or solvent", "equation": "*RuF₅ + *F → RuF₆(g)", "notation": "A star marks an atom or group that is bound to the metal, and (g) one molecule in the gas. The adatom is written with every ligand that touches it, whether or not that also touches the terrace.", "surface": "Ru(0001), with one Ru adatom as *RuF₅, and 9 further F on the terrace in each cell (8.9 per nm²). A learned potential relaxed 240 arrangements, and DFT 3 of the lowest that have just those ligands on the adatom, a further F near it and a whole terrace. The lowest that kept those ligands and the terrace in DFT is used, and another form may be lower.", "series": [{"series": "A metal's adatom takes a ligand from the terrace and desorbs (the element that it takes: F; the atoms of that element that it already has: 5; its other ligands, which are O atoms: 0; the atoms of that element on the cell's terrace: 9)", "what_changes": "the metal and its face", "here": "Ru on Ru(0001)"}, {"series": "A metal's adatom takes a ligand from the terrace and desorbs (the metal and its face: Ru on Ru(0001); the element that it takes: F; its other ligands, which are O atoms: 0; the atoms of that element on the cell's terrace: 9)", "what_changes": "the atoms of that element that it already has", "here": 5}, {"series": "A metal's adatom takes a ligand from the terrace and desorbs (the metal and its face: Ru on Ru(0001); the element that it takes: F; the atoms of that element that it already has: 5; its other ligands, which are O atoms: 0)", "what_changes": "the atoms of that element on the cell's terrace", "here": 9}], "method": {"slab": "The slab was cut from the bulk crystal, with 4 atomic layers. The lowest 2 are held at the bulk's places. For this record DFT relaxed all but the 32 held atoms of the slab's 79 (Ru₆₅F₁₄), in a periodic cell of 10.79 by 10.79 Å at 120° (1.01 nm²) that is 22.5 Å high.", "dft": "Plane-wave PAW DFT, with a cutoff of 570 eV (around which the plane waves fade out), a 3×3 mesh of k-points shifted from Γ by 0.5 and 0.5 of a step, Gaussian smearing of 0.2 eV and a dipole correction. Each gas is one molecule in a box, at the same cutoff. Structures were converged on r²SCAN+rVV10's own forces, to 0.03 eV/Å unless a doubt says otherwise, by our optimiser, in which a learned potential only chooses the next point. Each energy is then a single point with a search for lower electronic states, magnetic ones included. The values in rev-vdW-DF2 and RPBE are such single points on r²SCAN+rVV10's structures, and not those methods' own minima or saddles. RPBE has no dispersion term, so can put a state that dispersion binds, as it does a large adsorbed molecule, far too high. The values on a finer k-mesh are single points on the same structures.", "search": "Paths were searched with the potential PET-MAD (PET-MAD-S 1.6, learned from r²SCAN without spin), with D3(BJ) added. From 8 choices of reacting atoms it relaxed 282 poses with the bonds half made, tried to climb from 6 of them to saddles, and drove the bonds from 30 other starts, and found 16 paths, repeats included. The choices were of these sorts: with F pulled along the terrace; with F pulled off the terrace. 3 of the lowest paths were then tried in DFT. A path, or another reaction altogether, may exist. Beside those counts, a second search from 20 new starts, with another learned potential, offered DFT no further path.", "zero_point_terms": "They are harmonic, from the vibrations of 10 atoms at and around the reacting bonds, with all the others held.", "warnings": "The optimiser's points go through the program's interface for dynamics, which can warn of a trajectory's energy whenever the search jumps to an unrelated structure. A real change of electronic state at a given structure shows against its single point, and is then listed as a doubt."}, "known_errors": ["This sort of step hasn't been checked against measurements. In a related check of 14 measured bonds of H, O, Cl and I atoms to metals, r²SCAN+rVV10 overbound by a mean 12% (28% in the four with a halogen), where RPBE erred by 5%.", "In 25 such steps whose site and path were searched again, from other seeds and harder, the barrier moved by a mean 0.09 eV (16%). It fell by 0.1 to 0.2 eV in four, and rose by 0.1 to 0.5 eV in six. ", "Energies are electronic ones, extrapolated to no smearing, with no zero-point, thermal or entropy terms and no spin–orbit coupling. They hold for this slab and coverage, and the slab's size wasn't varied for this case.", "The adatom stands for one that a step edge, an ion or earlier etching has supplied, and the cost of making it isn't included. Real metals often etch through a thicker reacted layer, or as dimers and trimers, which weren't calculated."], "doubts": ["The leaving molecule has an open shell, for which semilocal DFT without spin–orbit coupling is less sure. That bears only on the energies to the gas."], "reacting_bonds": {"mechanism_searched": "The adatom binds one more F, which may also stay bound to the terrace. The path ends at the adsorbed RuF₆, if that has a minimum, and the desorption is then given only as an energy.", "bonds_to_form": ["Ru65–F73"], "bonds_free_to_break_or_stay": ["Ru64–F73", "Ru52–F73"]}, "outcome": "No path for this step was found, so the barrier is unknown. The search ended thus: “It reacted in another way first.” The product is the lowest that a separate search with the potential found, relaxed by DFT.", "values": [{"quantity": "barrier", "definition": "No path was found.", "eV": null}, {"quantity": "reaction energy", "definition": "The energy of the products apart less that of the surface before the step. It's negative where the step releases energy. The surface after is the lowest of 3 relaxed forms.", "eV": {"r²SCAN+rVV10": 4.68, "rev-vdW-DF2": 3.7, "RPBE": 1.49, "r²SCAN+rVV10 on a finer k-mesh": 4.69}, "agreement": "The slab's 2 methods with dispersion agree on the sign, and span 0.98 eV, or 21% of r²SCAN+rVV10's value. RPBE, without dispersion, has the same sign as r²SCAN+rVV10.", "zero_point_term_to_add_eV": {"r²SCAN+rVV10": 0.0}}, {"quantity": "reaction energy to the lowest adsorbed product found", "definition": "The energy of the lowest adsorbed product of a separate search, to which no path was calculated, less that of the surface before the step. In it the adatom is clear of the terrace, and has F at 1.82 Å (clear of the terrace), F at 1.82 Å (clear of the terrace), F at 1.82 Å (clear of the terrace), F at 1.98 Å (on 1 terrace atom), F at 1.99 Å (on 1 terrace atom) and F at 1.99 Å (on 1 terrace atom).", "eV": {"r²SCAN+rVV10": 0.33, "rev-vdW-DF2": 0.38, "RPBE": -0.37, "r²SCAN+rVV10 on a finer k-mesh": 0.35}, "agreement": "The slab's 2 methods with dispersion agree on the sign, and span 0.05 eV, or 15% of r²SCAN+rVV10's value. RPBE, without dispersion, has the opposite sign to r²SCAN+rVV10."}, {"quantity": "desorption energy from the lowest adsorbed product found", "definition": "The energy of the products apart less that of this adsorbed product. No barrier to it was searched for.", "eV": {"r²SCAN+rVV10": 4.36, "rev-vdW-DF2": 3.31, "RPBE": 1.86, "r²SCAN+rVV10 on a finer k-mesh": 4.34}, "agreement": "The slab's 2 methods with dispersion agree on the sign, and span 1.05 eV, or 24% of r²SCAN+rVV10's value. RPBE, without dispersion, has the same sign as r²SCAN+rVV10."}], "notes": ["In the surface after the step the other adsorbed F atoms are in the lowest arrangement that was relaxed for this record, so the energies to the gas include their rearranging."], "states": {"about": "All of these are r²SCAN+rVV10's, unless a key names another method. An atom's number is its place in the cell, and a bonded neighbour is any atom within about 1.3 times the sum of the covalent radii, which at a saddle can be a mere contact. Energies count from the surface before the step, with any arriving gas far away. Atoms' moments are Hirshfeld's. Where a molecule has no bound empty level, its LUMO is a state of its box. A d band's centre is taken from 10 eV below the Fermi level to 5 eV above. The dipole is the whole cell's, and is positive where its positive end is on top.", "in_order": [{"state": "the surface before the step", "is": "a minimum", "energy_eV": 0.0, "lengths_Å": {"Ru65–F73": 4.36, "Ru64–F73": 2.32, "Ru52–F73": 2.14}, "bonded_neighbours_Å": {"Ru52": "F74 2.14, F73 2.14, 9 Ru at 2.57 to 2.71", "Ru64": "F79 2.25, F73 2.32, 9 Ru at 2.54 to 2.71", "Ru65": "F66 1.85, F67 1.98, F68 1.98, F69 2.01, F70 2.01, Ru59 2.54, Ru54 2.54, Ru58 3.04", "F73": "Ru52 2.14, Ru63 2.18, Ru64 2.32"}, "bader_charges_e": {"Ru52": 0.44, "Ru64": 0.36, "Ru65": 1.65, "F73": -0.61}, "moments_muB": {"cell": 1.39, "Ru52": 0.01, "Ru64": -0.01, "Ru65": 0.75, "F73": 0.0}, "work_function_eV": 7.62, "d_band_centres_from_the_fermi_level_eV": {"Ru52": -1.86, "Ru64": -1.84, "Ru65": -1.48}, "dipole_e_Å": -1.4}, {"state": "the surface after the step", "is": "a minimum", "bonded_neighbours_Å": {"Ru52": "F71 2.19, 9 Ru at 2.54 to 2.77", "Ru64": "F71 2.25, 9 Ru at 2.55 to 2.79"}, "bader_charges_e": {"Ru52": 0.21, "Ru64": 0.22}, "work_function_eV": 6.85, "dipole_e_Å": -0.98}, {"state": "the leaving gas", "is": "a molecule of RuF₆", "lengths_Å": {"Ru65–F73": 1.82}, "bonded_neighbours_Å": {"Ru65": "F69 1.82, F66 1.82, F73 1.82, F70 1.82, F68 1.82, F67 1.82", "F73": "Ru65 1.82"}, "bader_charges_e": {"Ru65": 2.71, "F73": -0.45}, "moments_muB": {"molecule": 2.0, "Ru65": 1.34, "F66": 0.11, "F67": 0.11, "F68": 0.11}, "homo_lumo_gap_eV": {"r²SCAN+rVV10": 0.34}}]}, "structures": {"about": "Positions in Å of the reacting groups and the atoms that hold them, with the vacuum along +z. The minima and saddles are r²SCAN+rVV10's. The slab is periodic in its plane, so two bonded atoms may be printed a cell apart.", "the surface before the step": "Ru52 8.04 7.81 12.34; Ru54 2.61 3.05 12.35; Ru55 1.38 5.43 12.31; Ru58 5.36 3.14 12.32; Ru59 4.05 5.56 12.35; Ru63 6.74 5.46 12.28; Ru64 5.37 7.80 12.27; Ru65 3.47 4.23 14.43; F66 3.38 4.28 16.27; F67 4.44 5.95 14.34; F68 2.47 2.52 14.34; F69 5.21 3.22 14.38; F70 1.72 5.23 14.34; F73 6.83 6.96 13.87", "the surface after the step": "Ru52 -2.74 7.75 12.29; Ru54 -2.64 12.45 12.29; Ru55 1.36 5.49 12.28; Ru58 -5.44 3.11 12.29; Ru59 -6.73 5.46 12.30; Ru63 -4.03 5.49 12.29; Ru64 -5.36 7.77 12.28"}, "run_times": ["search for an adatom's site with the learned potential PET-MAD and D3(BJ), 2 runs (79 atoms): 613 to 1,168 s each on 16 vCPUs (AMD EPYC, Intel Xeon).", "r²SCAN+rVV10 relaxation, with the learned potential PET-MAD choosing the steps, 10 runs (72 to 79 atoms): 207 to 2,935 s each on 16 vCPUs (AMD EPYC, Intel Xeon, Intel Xeon 6975P-C, Intel Xeon Platinum 8488C).", "r²SCAN+rVV10 single point, with a search for lower electronic states, 10 runs (72 to 79 atoms): 438 to 2,570 s each on 16 vCPUs (AMD EPYC, AMD EPYC 9755, Intel Xeon, Intel Xeon 6975P-C).", "r²SCAN+rVV10 relaxations of a molecule in the DFT code, from several shapes and spins (7 atoms): 425 s on 8 vCPUs (Intel Xeon).", "starts for a second search with the learned potential PET-MAD and D3(BJ), 3 runs (79 atoms): 312 to 445 s each on 8 vCPUs (AMD EPYC).", "searches for saddles and their ends with a learned potential, and not DFT, 3 runs (79 atoms): 22 to 48 s each on one shared H100.", "search for the step's paths with the learned potential PET-MAD and D3(BJ), 3 runs (79 atoms): 1,797 to 2,379 s each on 16 vCPUs (AMD EPYC, Intel Xeon).", "r²SCAN+rVV10 search for saddles and their ends in the DFT code, with the learned potential PET-MAD choosing the steps, 2 runs (79 atoms): 16,983 to 32,804 s each on 16 vCPUs (Intel Xeon 6975P-C).", "search for the lowest product with the learned potential PET-MAD and D3(BJ) (79 atoms): 203 s on 16 vCPUs (AMD EPYC).", "relaxations with the learned potential PET-MAD and D3(BJ) (72 atoms): 378 s on 8 vCPUs (AMD EPYC).", "r²SCAN+rVV10 relaxation of a molecule in the DFT code, with the learned potential PET-MAD choosing the steps (7 atoms): 162 s on 8 vCPUs (AMD EPYC 9755).", "r²SCAN+rVV10 single point of a molecule in the DFT code, with a search for lower electronic states, 2 runs (7 atoms): 132 to 154 s each on 8 vCPUs (AMD EPYC 9755, Intel Xeon).", "r²SCAN+rVV10 relaxation of a molecule in the DFT code, with the learned potential PET-MAD choosing the steps (7 atoms): 105 s on 16 vCPUs (AMD EPYC).", "r²SCAN+rVV10 single point of a molecule in the DFT code, with a search for lower electronic states (7 atoms): 89 s on 16 vCPUs (Intel Xeon).", "rev-vdW-DF2 single point of a molecule in the DFT code, with a search for lower electronic states (7 atoms): 70 s on 8 vCPUs (Intel Xeon).", "RPBE single point of a molecule in the DFT code, with a search for lower electronic states (7 atoms): 39 s on 8 vCPUs (Intel Xeon).", "rev-vdW-DF2 single point, with a search for lower electronic states, 3 runs (72 to 79 atoms): 579 to 1,018 s each on 16 vCPUs (AMD EPYC, AMD EPYC 9755, Intel Xeon).", "RPBE single point, with a search for lower electronic states, 3 runs (72 to 79 atoms): 269 to 604 s each on 16 vCPUs (AMD EPYC, AMD EPYC 9755).", "r²SCAN+rVV10 single point, with a search for lower electronic states, 2 runs (79 atoms): 1,141 to 1,975 s each on 60 vCPUs (Intel Xeon).", "r²SCAN+rVV10 single point, with a search for lower electronic states (72 atoms): 2,504 s on 32 vCPUs (AMD EPYC 9755).", "r²SCAN+rVV10 force constants by finite differences in the DFT code, 2 runs (72 to 79 atoms): 548 to 6,106 s each on 16 vCPUs (AMD EPYC, Intel Xeon).", "r²SCAN+rVV10 force constants by finite differences in the DFT code (7 atoms): 496 s on 8 vCPUs (Intel Xeon)."]}